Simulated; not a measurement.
{"material": "amorphous Al₀.₅Ti₀.₅O₁.₀₇N₀.₄₆ on Ge₇Sn", "family": "amorphous insulators on silicon, germanium and other cubic channels", "design": {"channel": "Ge7Sn", "host": "Al", "guest": "Ti", "share": 0.5, "nitrogen": 0.3}, "what": "one cell of amorphous Al₀.₅Ti₀.₅O₁.₀₇N₀.₄₆", "formula": "Al23Ti23N21O49", "method": "Quenched from the melt with the learned potential PET-MAD, which also gave the vibrations, and relaxed with its cell in r²SCAN (our DFT code). The gap with vibrations is from one snapshot, so its difference from the gap at rest is noisy. A gap is at Γ. It passes over one filled level for every 20 anions, and up to as many empty ones that are spread over fewer than ten atoms. The optical permittivity is from r²SCAN in VASP.", "check_against_measurements": {"summary": "This method failed its check, against internal photoemission from one group on 12 channels and photoemission from seven groups on silicon. Between channels, a change in the insulator's conduction edge over the channel's valence edge was 0.68 eV off (root mean square), where 0.5 was allowed and predicting no change gives 0.70. A change of insulator was 0.69 eV off for electrons, against 0.64, and 0.87 for holes, against 0.92. Without silica, both were about twice as far off as predicting no change. Against internal photoemission, the conduction edges of insulators other than silica lay 0.5 eV too low on silicon, on average, and 0.5 eV too high on germanium. Barriers for holes were 0.7 eV too high on average, and Al₂O₃'s and HfO₂'s on silicon 0.9 to 2.3 eV too high. Nine of the alloy channels weren't compared, SiGe among them. The channel's gap, which the barrier for electrons subtracts, is unchecked, as are the density, the permittivity and the bonds.", "properties": {}}, "caveats": ["By our own rule, a cell is partly crystallised if its cations' strongest Bragg peak is over half a perfect crystal's. Glassy ones have 0.15 to 0.4 of it, and some lie between.", "The hybrid's gaps of these glasses can miss those of real films by about 2 eV either way. Silica's is 9.9 eV against a measured 8.9 (Afanas'ev and Stesmans, 2000)."], "quench_ps": 13.8, "partly_crystallised": false, "density_g_cm3": 3.181, "optical_permittivity_zz": 4.367, "gap_ev": {"r2scan": 2.478, "hse06": 3.505, "dielectric_dependent_pbe0": 4.084, "dielectric_dependent_pbe0_with_vibrations": 4.091}, "cations": {"Al": {"anions_around": 4.304, "median_bond_angstrom": 1.82}, "Ti": {"anions_around": 5.043, "median_bond_angstrom": 1.953}}, "largest_force_left_ev_angstrom": 0.028, "structure_from_learned_potential": {"lattice_angstrom": [[11.351, 0.0, 0.0], [0.0, 11.351, 0.0], [0.0, 0.0, 11.351]], "sites_fractional": [["N", 0.2943, 0.1353, 0.8169], ["O", 0.0768, 0.5197, 0.6284], ["O", 0.0893, 0.1217, 0.7245], ["N", 0.5376, 0.8502, 0.99], ["Al", 0.2444, 0.5063, 0.6436], ["Al", 0.5643, 0.8564, 0.1527], ["Al", 0.8524, 0.2488, 0.4394], ["Al", 0.9798, 0.078, 0.212], ["N", 0.0384, 0.2909, 0.9855], ["Ti", 0.7957, 0.7577, 0.7725], ["O", 0.903, 0.1077, 0.0805], ["Ti", 0.4794, 0.5486, 0.2142], ["Ti", 0.6141, 0.4046, 0.3981], ["O", 0.2862, 0.2284, 0.0629], ["Al", 0.8897, 0.4088, 0.7962], ["Ti", 0.1921, 0.007, 0.7946], ["Al", 0.7225, 0.7069, 0.2237], ["O", 0.9353, 0.56, 0.4451], ["O", 0.0692, 0.2155, 0.2322], ["Al", 0.723, 0.8537, 0.9801], ["O", 0.7823, 0.2084, 0.5755], ["Al", 0.6253, 0.1924, 0.5802], ["O", 0.8397, 0.6041, 0.2265], ["Al", 0.9666, 0.4478, 0.5498], ["O", 0.2521, 0.8481, 0.3914], ["O", 0.7215, 0.8922, 0.7447], ["Al", 0.4385, 0.5402, 0.5015], ["Ti", 0.5582, 0.6855, 0.9759], ["O", 0.6729, 0.2413, 0.0741], ["O", 0.1408, 0.4701, 0.1583], ["N", 0.5605, 0.2536, 0.4449], ["O", 0.0038, 0.8216, 0.4585], ["O", 0.7293, 0.0114, 0.9702], ["Al", 0.5671, 0.3294, 0.1424], ["O", 0.4709, 0.9669, 0.769], ["O", 0.8079, 0.3481, 0.9072], ["N", 0.1551, 0.652, 0.9962], ["O", 0.1662, 0.9166, 0.6374], ["O", 0.9795, 0.5218, 0.8596], ["Ti", 0.9434, 0.9911, 0.4353], ["Ti", 0.9158, 0.6894, 0.3687], ["Ti", 0.9308, 0.1468, 0.6784], ["O", 0.3395, 0.9984, 0.0795], ["Ti", 0.2692, 0.4798, 0.3475], ["N", 0.3191, 0.617, 0.2428], ["O", 0.5577, 0.8142, 0.5732], ["O", 0.9887, 0.3049, 0.7385], ["N", 0.2791, 0.8799, 0.8934], ["Ti", 0.8706, 0.2766, 0.0308], ["O", 0.4926, 0.1055, 0.958], ["Ti", 0.1079, 0.2212, 0.3924], ["Al", 0.3718, 0.461, 0.9591], ["Ti", 0.4211, 0.0445, 0.2129], ["O", 0.9503, 0.9264, 0.2734], ["N", 0.7526, 0.7441, 0.3828], ["O", 0.8823, 0.124, 0.348], ["O", 0.4763, 0.6749, 0.4125], ["O", 0.2188, 0.3553, 0.696], ["Ti", 0.0586, 0.6258, 0.7514], ["Al", 0.7965, 0.4556, 0.2443], ["O", 0.8807, 0.3722, 0.1522], ["Ti", 0.1087, 0.8644, 0.2849], ["O", 0.4076, 0.4789, 0.6476], ["Al", 0.4953, 0.3852, 0.7413], ["O", 0.3533, 0.0878, 0.3502], ["O", 0.7857, 0.3744, 0.3819], ["N", 0.6337, 0.4469, 0.2333], ["O", 0.1139, 0.998, 0.1679], ["Ti", 0.1991, 0.925, 0.0434], ["O", 0.7306, 0.6722, 0.6419], ["N", 0.2174, 0.411, 0.9291], ["N", 0.9641, 0.7526, 0.7179], ["Ti", 0.2383, 0.9812, 0.4983], ["Al", 0.3687, 0.7561, 0.3282], ["O", 0.4382, 0.3425, 0.882], ["O", 0.5775, 0.0203, 0.1673], ["Al", 0.4329, 0.1025, 0.6922], ["O", 0.4461, 0.8747, 0.2568], ["N", 0.4151, 0.6126, 0.9261], ["O", 0.4525, 0.4324, 0.0941], ["O", 0.2453, 0.3057, 0.3807], ["Al", 0.7012, 0.519, 0.6477], ["Al", 0.6267, 0.0994, 0.0391], ["Ti", 0.277, 0.7007, 0.8877], ["Al", 0.3758, 0.2074, 0.9368], ["Al", 0.4323, 0.9539, 0.9217], ["Al", 0.589, 0.9222, 0.6749], ["N", 0.9994, 0.3007, 0.4838], ["N", 0.6106, 0.5248, 0.5119], ["N", 0.2685, 0.5485, 0.4846], ["Ti", 0.095, 0.4972, 0.9844], ["Al", 0.1764, 0.6461, 0.1613], ["O", 0.8698, 0.1051, 0.8158], ["N", 0.9284, 0.9993, 0.5953], ["Ti", 0.6366, 0.7043, 0.4954], ["N", 0.2228, 0.6399, 0.7475], ["N", 0.5702, 0.6775, 0.1602], ["O", 0.0854, 0.9987, 0.9285], ["O", 0.6292, 0.4506, 0.7583], ["N", 0.7072, 0.7013, 0.9037], ["Al", 0.0177, 0.8603, 0.6159], ["Ti", 0.9042, 0.0128, 0.9413], ["O", 0.5147, 0.2401, 0.6865], ["O", 0.8788, 0.8589, 0.9309], ["O", 0.7261, 0.8375, 0.1399], ["Ti", 0.1496, 0.301, 0.1011], ["O", 0.3298, 0.0778, 0.5784], ["O", 0.5737, 0.0527, 0.599], ["Ti", 0.4174, 0.2504, 0.3667], ["Ti", 0.1465, 0.2755, 0.8026], ["O", 0.4722, 0.2206, 0.215], ["O", 0.0601, 0.7045, 0.2641], ["O", 0.2126, 0.8087, 0.159], ["O", 0.8448, 0.4575, 0.6526], ["N", 0.1058, 0.0486, 0.423], ["N", 0.4359, 0.4336, 0.3592]]}, "structure_after_r2scan": {"lattice_angstrom": [[11.208, 0.01, 0.012], [0.01, 11.402, -0.045], [0.012, -0.045, 11.437]], "sites_fractional": [["N", 0.2978, 0.1338, 0.8145], ["O", 0.0778, 0.5211, 0.634], ["O", 0.0875, 0.1205, 0.7288], ["N", 0.5392, 0.8471, 0.9913], ["Al", 0.2441, 0.5058, 0.6465], ["Al", 0.5665, 0.8548, 0.1531], ["Al", 0.8547, 0.254, 0.4405], ["Al", 0.9755, 0.0792, 0.2135], ["N", 0.0375, 0.2882, 0.9784], ["Ti", 0.7938, 0.7541, 0.7718], ["O", 0.9012, 0.108, 0.0815], ["Ti", 0.4792, 0.5458, 0.2116], ["Ti", 0.615, 0.4062, 0.3959], ["O", 0.2848, 0.232, 0.0573], ["Al", 0.8863, 0.4093, 0.7933], ["Ti", 0.1939, 0.007, 0.7956], ["Al", 0.7247, 0.7033, 0.2218], ["O", 0.9398, 0.5646, 0.4483], ["O", 0.0696, 0.2143, 0.2303], ["Al", 0.7268, 0.8502, 0.9812], ["O", 0.7841, 0.2127, 0.5747], ["Al", 0.6252, 0.1953, 0.5778], ["O", 0.8427, 0.6017, 0.2262], ["Al", 0.9691, 0.4523, 0.5503], ["O", 0.2495, 0.8475, 0.3892], ["O", 0.7202, 0.8897, 0.7511], ["Al", 0.4383, 0.54, 0.5028], ["Ti", 0.5601, 0.6831, 0.9788], ["O", 0.6716, 0.2388, 0.0709], ["O", 0.1359, 0.4701, 0.1528], ["N", 0.5623, 0.2558, 0.4423], ["O", 0.0, 0.8238, 0.4608], ["O", 0.7295, 0.0067, 0.9719], ["Al", 0.5661, 0.3267, 0.1412], ["O", 0.4727, 0.9662, 0.766], ["O", 0.805, 0.3482, 0.9039], ["N", 0.1536, 0.6515, 0.9936], ["O", 0.1636, 0.9135, 0.6408], ["O", 0.9765, 0.5212, 0.8594], ["Ti", 0.9434, 0.9949, 0.4383], ["Ti", 0.9166, 0.6909, 0.3702], ["Ti", 0.9278, 0.1449, 0.6848], ["O", 0.3368, 0.0048, 0.0908], ["Ti", 0.2686, 0.4819, 0.349], ["N", 0.3161, 0.6174, 0.2441], ["O", 0.5608, 0.8215, 0.5676], ["O", 0.985, 0.3039, 0.7353], ["N", 0.282, 0.8811, 0.8975], ["Ti", 0.8677, 0.2753, 0.0251], ["O", 0.4924, 0.1007, 0.9575], ["Ti", 0.1093, 0.2221, 0.3897], ["Al", 0.372, 0.4592, 0.9583], ["Ti", 0.424, 0.0393, 0.2202], ["O", 0.947, 0.9292, 0.2782], ["N", 0.7508, 0.7408, 0.3804], ["O", 0.8856, 0.1284, 0.3509], ["O", 0.4728, 0.6759, 0.4169], ["O", 0.2181, 0.3553, 0.6978], ["Ti", 0.0594, 0.6267, 0.7566], ["Al", 0.7991, 0.4543, 0.2409], ["O", 0.8812, 0.3707, 0.146], ["Ti", 0.1072, 0.8663, 0.2824], ["O", 0.4078, 0.4798, 0.6483], ["Al", 0.4949, 0.3849, 0.7406], ["O", 0.3567, 0.092, 0.3548], ["O", 0.7883, 0.3772, 0.3785], ["N", 0.6338, 0.4443, 0.2305], ["O", 0.1089, 0.9967, 0.1693], ["Ti", 0.2006, 0.9291, 0.0445], ["O", 0.7266, 0.6735, 0.6423], ["N", 0.2158, 0.4114, 0.9275], ["N", 0.9634, 0.7516, 0.7191], ["Ti", 0.2359, 0.9769, 0.5032], ["Al", 0.3677, 0.7547, 0.3291], ["O", 0.4397, 0.3413, 0.881], ["O", 0.5806, 0.0173, 0.1669], ["Al", 0.4341, 0.1024, 0.692], ["O", 0.4487, 0.8711, 0.2586], ["N", 0.4163, 0.6112, 0.9278], ["O", 0.4498, 0.4302, 0.0937], ["O", 0.2465, 0.3082, 0.3737], ["Al", 0.6997, 0.5209, 0.6459], ["Al", 0.6265, 0.0963, 0.04], ["Ti", 0.2784, 0.7017, 0.8904], ["Al", 0.3779, 0.2059, 0.9348], ["Al", 0.4379, 0.9497, 0.9166], ["Al", 0.593, 0.9245, 0.6726], ["N", 0.0041, 0.3086, 0.4788], ["N", 0.6104, 0.5259, 0.5107], ["N", 0.266, 0.5462, 0.487], ["Ti", 0.0929, 0.497, 0.9838], ["Al", 0.1744, 0.6479, 0.1588], ["O", 0.8684, 0.1069, 0.8225], ["N", 0.9242, 0.999, 0.5975], ["Ti", 0.634, 0.7055, 0.4935], ["N", 0.2259, 0.6421, 0.75], ["N", 0.5711, 0.6736, 0.1596], ["O", 0.0877, 0.0022, 0.9295], ["O", 0.6297, 0.4519, 0.7563], ["N", 0.7102, 0.6974, 0.9052], ["Al", 0.0134, 0.8598, 0.6168], ["Ti", 0.9051, 0.011, 0.9444], ["O", 0.5123, 0.2416, 0.683], ["O", 0.8834, 0.857, 0.9342], ["O", 0.729, 0.8327, 0.1394], ["Ti", 0.1463, 0.3002, 0.0979], ["O", 0.3298, 0.0717, 0.5806], ["O", 0.5791, 0.0554, 0.6005], ["Ti", 0.4175, 0.2509, 0.3635], ["Ti", 0.1437, 0.2757, 0.8033], ["O", 0.4716, 0.2195, 0.2133], ["O", 0.0584, 0.7072, 0.2618], ["O", 0.2113, 0.8096, 0.155], ["O", 0.8449, 0.4604, 0.651], ["N", 0.1074, 0.0515, 0.4271], ["N", 0.4374, 0.4365, 0.3569]]}, "run_times": ["r²SCAN and HSE06 on the channel's crystal in our DFT code (8 atoms): 55 s on 16 vCPUs (Intel Xeon).", "melt, quench and vibrations of the glass with PET-MAD, 6 runs (116 atoms): 3,328 to 3,561 s each on 4 vCPUs (AMD EPYC).", "r²SCAN relaxation of the glass in our DFT code, 6 runs (116 atoms): 139 to 421 s each on 16 vCPUs (AMD EPYC, Intel Xeon).", "levels of the glass in our DFT code, once with HSE06 and twice with dielectric-dependent PBE0, 6 runs (116 atoms): 267 to 682 s each on 16 vCPUs (AMD EPYC, Intel Xeon).", "melt and quench of the insulator on the channel with PET-MAD, 10 runs (253 atoms): 645 to 1,975 s each on 16 vCPUs (AMD EPYC, Intel Xeon).", "r²SCAN relaxation of the stack in our DFT code, 10 runs (253 atoms): 251 to 527 s each on 16 vCPUs (AMD EPYC, Intel Xeon)."]}